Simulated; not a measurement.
{"formula": "In12GaSn3", "space_group": "P4/mmm", "property": "electric field gradients and quadrupole couplings", "method": {"name": "r²SCAN", "program": "dft", "known_error": "In our tests on 74 crystals, 83 quadrupole couplings of various elements lay typically 10% from the measured ones, and within 25% four times in five, though small ones can be far off."}, "notes": ["The gradients are for atoms at rest. Vzz is the tensor's principal value of largest size. A coupling is the size of eQVzz/h, for the isotope's tabulated quadrupole moment Q (Stone, IAEA, INDC(NDS)-0833, 2021). A site's number counts its element's sites in the structure's order.", "Spin–orbit coupling is left out, which can move the gradients at and beside In and Sn. In our tests it moved some heavy elements' by next to nothing, and Bi's in Bi₂Se₃ by over half.", "The remaining notes are on the crystal's structure and ground state.", "r²SCAN puts grey tin, the reference for Sn, about 0.1 eV per atom too far below white tin, the metal (against the real difference in Mehl et al., arXiv:2010.07168). So a metal's formation energy can be about 0.1 eV too high for each Sn atom, as our fit to measured intermetallics also finds, with a wide scatter. That changes its energy above the hull only where elemental Sn is a competing phase."], "caution": "Some of these results are doubtful; see the notes after them.", "values": {"sites": {"In1": {"Vzz_1e21_V_per_m2": 3.09, "asymmetry": 0.0, "isotope": "115In", "quadrupole_coupling_size_MHz": 57.8, "highest_NQR_line_MHz": 9.63}, "In2": {"Vzz_1e21_V_per_m2": 8.08, "asymmetry": 0.0, "isotope": "115In", "quadrupole_coupling_size_MHz": 151, "highest_NQR_line_MHz": 25.1}, "In3": {"Vzz_1e21_V_per_m2": 7.22, "asymmetry": 0.0, "isotope": "115In", "quadrupole_coupling_size_MHz": 135, "highest_NQR_line_MHz": 22.5}, "In4": {"Vzz_1e21_V_per_m2": 4.86, "asymmetry": 0.15, "isotope": "115In", "quadrupole_coupling_size_MHz": 90.8, "highest_NQR_line_MHz": 15.1}, "In5": {"Vzz_1e21_V_per_m2": 5.74, "asymmetry": 0.02, "isotope": "115In", "quadrupole_coupling_size_MHz": 107, "highest_NQR_line_MHz": 17.8}, "Ga": {"Vzz_1e21_V_per_m2": 1.72, "asymmetry": 0.0, "Vzz_axis": "along c", "isotope": "69Ga", "quadrupole_coupling_size_MHz": 7.12, "highest_NQR_line_MHz": 3.56}, "Sn1": {"Vzz_1e21_V_per_m2": 6.7, "asymmetry": 0.0}, "Sn2": {"Vzz_1e21_V_per_m2": 6.43, "asymmetry": 0.0}}}, "structure": {"cell": {"a": 4.459, "c": 20.993}, "sites": [["In", "1a", 0, 0, 0], ["In", "1b", 0, 0, 0.5], ["In", "2g", 0, 0, 0.2445], ["In", "4i", 0, 0.5, 0.118], ["In", "4i", 0, 0.5, 0.3724], ["Ga", "1c", 0.5, 0.5, 0], ["Sn", "1d", 0.5, 0.5, 0.5], ["Sn", "2h", 0.5, 0.5, 0.245]], "relaxed_in": "r²SCAN", "starting_structure": "a calculated one from the Alexandria database"}, "ground_state": {"method": "r²SCAN", "program": "dft", "energy_above_hull_meV_per_atom": 60, "magnetic_order": "none"}, "notes_on_the_results": {"notes": ["At Ga, a coarser mesh of k-points changes the gradient by 6%.", "By Löwdin's projections, Ga's p orbital along the axis of Vzz holds 0.54 electrons, and the two across it 0.58 each on average. These counts move charge from anions to cations, so they compare only between sites with like neighbours, and to about 0.03 electron. In our tests an imbalance of under 0.2 electron followed the gradient poorly.", "At In1, In2, In3, In4, In5, Sn1 and Sn2, a coarser mesh of k-points may change the gradient by up to a quarter, or by 0.04 × 10²¹ V/m² where it is small."]}, "run_times": {"this_property": ["r²SCAN single point with electric field gradients, 2 runs (16 atoms): 11 s (484 k-points) and 13 s (256 k-points) on 16 vCPUs (AMD EPYC).", "r²SCAN single point (16 atoms, 484 k-points): 31 s on 16 vCPUs (Intel Xeon).", "Together these used 15 vCPU-minutes."]}}